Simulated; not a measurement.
{"formula": "Ga4SnSb2Se", "space_group": "I-42m", "property": "Seebeck coefficient against doping and temperature", "of": {"carriers": "electrons"}, "method": {"name": "Boltzmann equation at a constant relaxation time, on r²SCAN's bands with spin–orbit coupling and without rVV10", "program": "The DFT code and BoltzTraP2 26.3.1", "known_error": "In our tests on 18 doped crystals with gaps under 1 eV in r²SCAN, it missed 76 measured coefficients by 24 μV/K in the median, and nine in ten by under 100."}, "notes": ["BoltzTraP2 interpolated the bands from 204 k-points that symmetry leaves distinct, and misses further points near the edges by about 3 meV.", "The undoped values hang on the gap, and the coefficient above all on the assumption that electrons and holes have the same relaxation time. At 300 K they hold only for a perfect crystal, since a real one's defects can outnumber so few carriers.", "Each mass is that of one parabolic band with as many electrons and the same conductivity or Seebeck coefficient. Those are of the electrons alone, and count the undoped crystal's own among them.", "The values without an axis are for grains of all orientations side by side.", "While one sign of carrier conducts, the coefficient depends on how the relaxation time changes with energy, and not on its length. The second set of values has scattering in proportion to the density of states, which in doped crystals missed measurements by more, nearly always falling short, and sometimes had the wrong sign.", "Doping only moves the Fermi level in the static crystal's bands, which is crude at 10²¹ per cm³. Phonon drag and polarons are left out, and whether the crystal can be so doped or so heated isn't calculated.", "The remaining notes are on the crystal's structure and ground state.", "The ground state's two gaps alone don't show whether spin–orbit coupling has inverted the bands.", "With spin–orbit coupling a gap in r²SCAN+rVV10 is usually too narrow, unless the bands are inverted, so it needn't be nearer the real one than the gap without."], "caution": "Some of these results are doubtful; see the notes after them.", "structure": {"cell": {"a": 6.032, "c": 12.081}, "sites": [["Ga", "8i", 0.2473, 0.2473, 0.3778], ["Sn", "2a", 0, 0, 0], ["Sb", "4d", 0, 0.5, 0.25], ["Se", "2b", 0, 0, 0.5]], "relaxed_in": "r²SCAN+rVV10", "starting_structure": "a calculated one from the Alexandria database"}, "values": {"net_doping_per_cm3": [1e+18, 1e+19, 1e+20, 1e+21], "seebeck_coefficient_microvolt_per_K": {"300 K": [-188, -118, -47, null], "600 K": [-274, -204, -94, null], "900 K": [-172, -234, -138, null]}, "seebeck_coefficient_with_scattering_by_density_of_states_microvolt_per_K": {"300 K": [-28, 29, -11, null], "600 K": [-134, -14, -21, null], "900 K": [-120, -71, -28, null]}, "seebeck_coefficient_by_axis_microvolt_per_K": {"a": {"300 K": [-190, -120, -48, null], "600 K": [-276, -207, -96, null], "900 K": [-175, -237, -141, null]}, "c": {"300 K": [-185, -115, -45, null], "600 K": [-270, -199, -90, null], "900 K": [-167, -227, -133, null]}}, "conductivity_over_relaxation_time_1e18_per_ohm_m_s": {"300 K": [0.42, 2.4, 16, null], "600 K": [0.37, 2.1, 15, null], "900 K": [1.1, 2.2, 14, null]}, "conductivity_over_relaxation_time_by_axis_1e18_per_ohm_m_s": {"a": {"300 K": [0.4, 2.3, 15, null], "600 K": [0.35, 2.0, 15, null], "900 K": [1.1, 2.1, 14, null]}, "c": {"300 K": [0.47, 2.6, 16, null], "600 K": [0.4, 2.3, 15, null], "900 K": [1.2, 2.3, 15, null]}}, "undoped_seebeck_coefficient_microvolt_per_K": {"300 K": -334, "600 K": -198, "900 K": -150}, "undoped_seebeck_coefficient_with_scattering_by_density_of_states_microvolt_per_K": {"300 K": -370, "600 K": -181, "900 K": -127}, "undoped_seebeck_coefficient_by_axis_microvolt_per_K": {"a": {"300 K": -337, "600 K": -198, "900 K": -153}, "c": {"300 K": -328, "600 K": -198, "900 K": -146}}, "undoped_conductivity_over_relaxation_time_1e18_per_ohm_m_s": {"300 K": 0.0079, "600 K": 0.23, "900 K": 1.1}, "undoped_conductivity_over_relaxation_time_by_axis_1e18_per_ohm_m_s": {"a": {"300 K": 0.0073, "600 K": 0.22, "900 K": 1.0}, "c": {"300 K": 0.009, "600 K": 0.25, "900 K": 1.1}}, "undoped_carriers_of_each_sign_per_cm3": {"300 K": 1.1e+16, "600 K": 7.1e+17, "900 K": 4.4e+18}, "fermi_level_above_the_conduction_band_bottom_eV": {"300 K": [0.06, 0.15, 0.34, null], "600 K": [-0.01, 0.11, 0.32, null], "900 K": [-0.02, 0.06, 0.29, null]}, "conductivity_mass_in_electron_masses": {"300 K": [0.067, 0.12, 0.18, null], "600 K": [0.11, 0.13, 0.19, null], "900 K": [0.15, 0.16, 0.2, null]}, "seebeck_mass_in_electron_masses": {"300 K": [0.086, 0.21, 0.34, null], "600 K": [0.18, 0.23, 0.36, null], "900 K": [0.27, 0.29, 0.39, null]}, "highest_power_factor_over_relaxation_time_1e10_W_per_m_K2_s": {"300 K": 4.2, "600 K": 16, "900 K": 34}, "doping_at_that_power_factor_per_cm3": {"300 K": 3e+20, "600 K": 3e+20, "900 K": 3e+20}, "seebeck_coefficient_at_that_power_factor_microvolt_per_K": {"300 K": -34, "600 K": -66, "900 K": -92}, "with_a_coefficient_of_at_least_100_microvolt_per_K": {"highest_power_factor_over_relaxation_time_1e10_W_per_m_K2_s": {"300 K": 3.6, "600 K": 13, "900 K": 33}, "doping_at_that_power_factor_per_cm3": {"300 K": 2e+19, "600 K": 8e+19, "900 K": 3e+20}, "seebeck_coefficient_at_that_power_factor_microvolt_per_K": {"300 K": -101, "600 K": -101, "900 K": -101}}, "gap_of_these_bands_eV": 0.23}, "ground_state": {"method": "r²SCAN+rVV10", "program": "dft", "energy_above_hull_meV_per_atom": 47, "magnetic_order": "none"}, "notes_on_the_results": {"notes": ["The undoped crystal's own electrons and holes change the coefficient by 10 μV/K or more up to 10¹⁸ per cm³ at 600 K and up to 10¹⁹ at 900 K, and the second set's often at heavier doping and lower temperature too. Those values hang on the gap, and on giving electrons and holes the same relaxation time. r²SCAN usually makes a gap too narrow. HSE06 gives these bands a gap of 0.59 eV.", "The bands have a gap of 0.23 eV, against a gap of 0.35 eV without spin–orbit coupling.", "Within 0.3 eV of their bottom, the conduction bands have minima at Γ (one valley) and at the zone-boundary point k = (0.5, 0.5, 0) (2 valleys, 0.10 eV higher). Here k is in the reciprocal axes of the conventional cell. Valleys with a barrier of under 15 meV between them count as one.", "A null Seebeck coefficient at one doping is where the Fermi level would lie over 0.5 eV beyond the gap, which wasn't calculated.", "The highest power factor is sought among the dopings of 10¹⁷ to 10²¹ per cm³ that give the coefficient the carriers' own sign, and leave the Fermi level within 0.5 eV of the gap. At 300, 600 and 900 K it is still rising at one of those limits. At 300, 600 and 900 K its coefficient is under 100 μV/K in size, so the carriers' own conduction of heat would leave a poor thermoelectric.", "The remaining notes are on the crystal's structure and ground state.", "In r²SCAN+rVV10, a gap as narrow as this crystal's is often half the real one, or less."]}, "run_times": {"this_property": ["r²SCAN single point, 2 runs (8 atoms): 7 s (75 k-points) and 12 s (200 k-points) on 4 vCPUs (AMD EPYC).", "r²SCAN single point with band energies, 3 runs (8 atoms, 5×5×5 k-mesh): from 8 s (bands at 3 k-points) to 19 s (bands at 70 k-points) on 4 vCPUs (AMD EPYC), summing to 38 s.", "r²SCAN+SOC single point with band energies, 3 runs (8 atoms, 5×5×5 k-mesh): from 43 s (bands at 16 k-points) to 72 s (bands at 93 k-points) on 4 vCPUs, summing to 3.0 min.", "r²SCAN+SOC single point with band energies (8 atoms, 5×5×5 k-mesh, bands at 104 k-points): 48 s on 16 vCPUs (Intel Xeon).", "BoltzTraP2, band interpolation and Boltzmann transport (8 atoms, 12 bands, 204 irreducible k-points): 9 s on 4 vCPUs (AMD EPYC).", "BoltzTraP2, band interpolation and search for valleys (8 atoms, 12 bands, 204 irreducible k-points): 7 s on 4 vCPUs (AMD EPYC).", "Together these used 30 vCPU-minutes."]}}